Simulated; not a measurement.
{"formula": "Sr5OSe4", "space_group": "I4", "property": "phonon spectrum", "method": {"name": "harmonic phonons by finite displacements in r²SCAN+rVV10", "program": "The DFT code for the forces and phonopy 4.13 for the interpolation, with our own scripts for the force constants and sums", "known_error": "In our tests of r²SCAN on insulators without moments, the highest optical frequency at Γ, without any longitudinal shift, was typically 1.3% from the measured one (91 crystals) and the entropy at 298 K 1.2% (62), with nine in ten within about 6 and 4%, but one soft polar mode was 30% too low."}, "notes": ["The force constants are from frozen waves at 4 distinct wavevectors, on a superlattice that is at least 12 Å across.", "The LO–TO splitting is from Born charges and ε∞ found by perturbation theory with r²SCAN.", "The optical frequencies at Γ are without the shift of the longitudinal modes.", "The sums over the modes are given whether or not the crystal survives to each temperature, and leave out anharmonicity and thermal expansion.", "An instability between the calculated wavevectors could be missed, as could a weak one to a uniform strain.", "The Debye temperature is that of a Debye spectrum with the same mean frequency, and can lie far from the usual one, which rests on the sound waves.", "The dispersion's lines are in the reciprocal axes of the conventional cell, and run from Γ up to the wave that doubles the primitive cell. A point with * is interpolated, which is least sure for the lowest branches, and can make a real mode imaginary. At ζ = 0 the longitudinal modes have their shift for that direction.", "Wavevectors q are in the reciprocal axes of the conventional cell. After ≡ comes the shortest equivalent one.", "The remaining notes are on the crystal's structure and ground state.", "The gap in r²SCAN+rVV10 is typically 20 to 30% too narrow, by our tests."], "values": {"has_imaginary_modes": false, "highest_frequency_cm-1": 337, "optical_frequencies_at_gamma_cm-1": [55, 75, 75, 79, 85, 85, 101, 109, 115, 115, 123, 125, 135, 137, 149, 149, 153, 154, 155, 155, 168, 175, 178, 178, 215, 215, 293], "highest_longitudinal_frequency_at_gamma_cm-1": 329, "frequencies_at_zone_boundary_cm-1": {"q = (1/2, 1/2, 0)": [49, 51, 53, 60, 71, 75, 82, 86, 90, 95, 101, 105, 106, 114, 120, 140, 140, 149, 150, 150, 152, 158, 158, 160, 178, 184, 201, 211, 262, 294], "q = (1/2, 0, 1/2)": [54, 55, 61, 72, 75, 87, 91, 92, 101, 109, 113, 117, 121, 124, 127, 128, 132, 135, 142, 145, 146, 156, 164, 175, 182, 183, 195, 217, 222, 334], "q = (0, 0, 1) ≡ (1, 0, 0)": [58, 59, 59, 64, 67, 67, 77, 77, 77, 78, 101, 110, 110, 117, 129, 136, 142, 142, 149, 151, 151, 154, 161, 177, 180, 180, 181, 236, 236, 294]}, "dispersion_cm-1": {"(ζ, 0, 0)": {"ζ = 0": [0, 0, 0, 55, 75, 79, 85, 85, 101, 102, 109, 115, 122, 123, 125, 135, 137, 149, 151, 153, 154, 155, 160, 168, 175, 178, 188, 215, 270, 293], "ζ = 1/2*": [37, 41, 55, 64, 71, 78, 79, 82, 87, 92, 98, 107, 118, 123, 124, 132, 137, 143, 150, 152, 153, 159, 162, 168, 179, 183, 184, 225, 256, 294], "ζ = 1": [58, 59, 59, 64, 67, 67, 77, 77, 77, 78, 101, 110, 110, 117, 129, 136, 142, 142, 149, 151, 151, 154, 161, 177, 180, 180, 181, 236, 236, 294]}, "(ζ, ζ, 0)": {"ζ = 0": [0, 0, 0, 55, 75, 79, 85, 85, 101, 102, 109, 115, 122, 123, 125, 135, 137, 149, 151, 153, 154, 155, 160, 168, 175, 178, 188, 215, 270, 293], "ζ = 1/4*": [27, 34, 51, 60, 69, 76, 79, 89, 92, 95, 104, 109, 113, 123, 129, 133, 142, 147, 151, 152, 153, 157, 157, 168, 177, 180, 194, 213, 266, 294], "ζ = 1/2": [49, 51, 53, 60, 71, 75, 82, 86, 90, 95, 101, 105, 106, 114, 120, 140, 140, 149, 150, 150, 152, 158, 158, 160, 178, 184, 201, 211, 262, 294]}, "(0, 0, ζ)": {"ζ = 0": [0, 0, 0, 55, 75, 75, 79, 85, 85, 101, 111, 115, 115, 125, 126, 137, 137, 149, 149, 154, 155, 155, 168, 175, 178, 178, 191, 215, 215, 329], "ζ = 1/2*": [48, 48, 60, 60, 75, 76, 93, 101, 106, 107, 113, 120, 121, 124, 129, 131, 133, 135, 138, 153, 157, 159, 163, 176, 178, 179, 186, 215, 222, 336], "ζ = 1": [58, 59, 59, 64, 67, 67, 77, 77, 77, 78, 101, 110, 110, 117, 129, 136, 142, 142, 149, 151, 151, 154, 161, 177, 180, 180, 181, 236, 236, 294]}}, "density_of_states": {"bin_width_cm-1": 20, "percent_of_modes": [0, 1, 7, 11, 13, 12, 14, 16, 9, 8, 2, 3, 1, 0, 1, 1, 2]}, "mean_frequency_cm-1": 133, "mean_frequency_by_element_cm-1": {"Sr": 118, "O": 228, "Se": 128}, "debye_temperature_of_the_mean_frequency_K": 255, "widest_gap_cm-1": 23, "branch_groups": [{"branches": 27, "range_cm-1": [0, 201], "kinetic_energy_percent": {"Sr": 53, "Se": 44}}, {"branches": 2, "range_cm-1": [211, 270], "kinetic_energy_percent": {"O": 65, "Sr": 26}}, {"branches": 1, "range_cm-1": [293, 337], "kinetic_energy_percent": {"O": 90}}], "zero_point_energy_meV_per_atom": 24.8, "vibrational_free_energy_meV_per_atom": {"50 K": 24, "100 K": 19, "200 K": -5, "298 K": -40, "600 K": -192, "1000 K": -452}, "vibrational_entropy_J_per_K_mol_atoms": {"50 K": 5.1, "100 K": 15.0, "200 K": 29.6, "298 K": 38.9, "600 K": 56.0, "1000 K": 68.7}, "isochoric_heat_capacity_J_per_K_mol_atoms": {"50 K": 9.9, "100 K": 18.3, "200 K": 22.9, "298 K": 24.0, "600 K": 24.7, "1000 K": 24.9}, "isochoric_specific_heat_at_298_K_J_per_g_K": 0.311, "mean_on_site_force_constant_N_per_m": {"Sr": 85, "O": 54, "Se": 84}, "rms_displacement_along_one_axis_at_298_K_Å": {"Sr": 0.106, "O": 0.132, "Se": 0.096}, "rms_displacement_along_one_axis_at_0_K_Å": {"Sr": 0.045, "O": 0.074, "Se": 0.044}, "rms_displacement_by_axis_at_298_K_Å": {"Sr": {"c": 0.101, "perpendicular to c": 0.109}, "O": {"c": 0.112, "perpendicular to c": 0.141}, "Se": {"c": 0.097, "perpendicular to c": 0.095}}}, "structure": {"cell": {"a": 9.5, "c": 6.189}, "sites": [["Sr", "2a", 0, 0, 0], ["Sr", "8c", 0.0897, 0.2728, 0.441], ["O", "2a", 0, 0, 0.3921], ["Se", "8c", 0.0937, 0.2998, 0.9382]], "relaxed_in": "r²SCAN+rVV10", "starting_structure": "a calculated one from the Alexandria database"}, "ground_state": {"method": "r²SCAN+rVV10", "program": "dft", "energy_above_hull_meV_per_atom": 109, "magnetic_order": "none"}, "notes_on_the_results": {"notes": ["The zone's boundary is listed only where a wave doubles the cell. The softest mode there has 77% of its kinetic energy on Sr and 22% on Se. Sr moves furthest."]}, "run_times": {"this_property": ["r²SCAN+rVV10 single point, 17 runs (10 atoms, 64 k-points): 25 to 33 s each on 4 vCPUs (Intel Xeon), summing to 7.8 min.", "r²SCAN+rVV10 single point, 55 runs (20 atoms, 32 k-points): 7 to 25 s each on 16 vCPUs, summing to 13 min.", "r²SCAN DFPT permittivity and Born charges with their ground state (10 atoms, 32 k-points, further k-points of its own for the field's response): 9 s on 16 vCPUs (AMD EPYC).", "phonopy, phonon spectrum and thermal properties from given force constants (10 atoms): 3 s on 4 vCPUs (Intel Xeon).", "phonopy, phonon density of states from given force constants (10 atoms): 2 s on 4 vCPUs (Intel Xeon).", "phonopy, phonon dispersion from given force constants (10 atoms): 1 s on 4 vCPUs (Intel Xeon).", "Together these used 4.0 vCPU-hours."]}}